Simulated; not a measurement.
{"formula": "La2MgIrO6", "space_group": "P2_1/c", "property": "effective masses", "method": {"name": "r²SCAN without spin–orbit coupling or phonons, as the bare bands' conductivity masses, averaged over each edge's carriers at 300 K", "program": "The DFT code and BoltzTraP2 26.3.1"}, "notes": ["A carrier's mass is the harmonic mean over directions.", "The distance to the next band is the least at one k-point, among the states within 0.1 eV of the edge.", "A density-of-states mass is that of one band with both spins which would hold as many carriers.", "Spin–orbit coupling on its heavy atoms can change the masses markedly.", "The moments are held in their order, which a real crystal may have lost at 300 K. Another order, even of nearly the same energy, can halve or double a heavy mass.", "Coordinates of k are in the reciprocal axes of the conventional cell.", "The remaining notes are on the crystal's structure and ground state.", "The ground state's two gaps alone don't show whether spin–orbit coupling has inverted the bands.", "The magnetic orders were compared without spin–orbit coupling, which is strong on Ir, and can change which is lowest.", "r²SCAN can choose the wrong magnetic order, or give one to a crystal that really has none."], "caution": "Some of these results are doubtful; see the notes after them.", "structure": {"cell": {"a": 5.6, "b": 5.651, "c": 9.613, "beta": 125.2}, "sites": [["La", "4e", 0.2382, 0.0419, 0.7488], ["Mg", "2a", 0, 0, 0], ["Ir", "2d", 0.5, 0, 0.5], ["O", "4e", 0.1624, 0.2111, 0.4536], ["O", "4e", 0.252, 0.7163, 0.4575], ["O", "4e", 0.3342, 0.0167, 0.253]], "relaxed_in": "r²SCAN", "starting_structure": "a calculated one from the Materials Project"}, "values": {"electron_mass_mₑ": 3.8, "electron_masses_by_direction_mₑ": {"at 17° from c": 1.8, "at 17° from the normal to the bc plane": 5.9, "along b": 14}, "electron_density_of_states_mass_mₑ": 3.9, "effective_density_of_conduction_states_at_300_K_per_cm3": 2e+20, "conduction_bottom_at": "zone-boundary point k = (0.5, 0, 0)", "distance_to_the_next_conduction_band_of_its_spin_eV": 0.0, "distance_to_the_conduction_bottom_of_the_other_spin_eV": 2.67, "hole_mass_mₑ": 3.8, "hole_masses_by_direction_mₑ": {"along b": 2.4, "at 7° from a": 3.3, "at 7° from the normal to the ab plane": 16}, "hole_density_of_states_mass_mₑ": 3.6, "effective_density_of_valence_states_at_300_K_per_cm3": 1.7e+20, "valence_top_at": "near k = (0.5, 0.44, 0)", "distance_to_the_next_valence_band_of_its_spin_eV": 0.0, "distance_to_the_valence_top_of_the_other_spin_eV": 0.14}, "ground_state": {"method": "r²SCAN", "program": "dft", "energy_above_hull_meV_per_atom": 0, "magnetic_order": "ferromagnetic"}, "notes_on_the_results": {"notes": ["The gap of these bands, 0.14 eV, is well under HSE06's, 1.42, but HSE06 can overstate the gaps of such compounds, so either may be the nearer.", "The real crystal may be a metal, without these band edges.", "The remaining notes are on the crystal's structure and ground state.", "Without a U, the gap in r²SCAN of a compound with moments on an open d shell can be several times too narrow."], "on_the_method": {"known_error": "We have no test on magnets or on bands as narrow as its electrons' and holes', whose masses depend strongly on the functional, and whose real carriers often hop as small polarons."}}, "run_times": {"this_property": ["r²SCAN single point with band energies, 7 runs (20 atoms, 160 k-points, spin-polarised): from 23 s (bands at 12 k-points) to 1.9 min (bands at 279 k-points) on 16 vCPUs, summing to 8.2 min.", "BoltzTraP2, band interpolation and Boltzmann transport (20 atoms, 10 bands, 577 irreducible k-points): 38 s on 4 vCPUs (AMD EPYC).", "Together these used 2.2 vCPU-hours."]}}